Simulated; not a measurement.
{"formula": "C7H8N2O4S", "space_group": "P-1", "property": "relaxed structure and formation energy", "method": {"name": "r²SCAN+rVV10", "program": "dft", "known_error": "On molecular and organic crystals with hydrogen in our tests, none with a Hubbard U, it put 14 formation energies 0.1 eV per atom below their measured enthalpies, and made volumes 5% too small, on average. Its competing phases and elements may have used any of our builds. Put on one zero, their energies agreed within 0.13 meV per atom in nine of ten, but about one magnetic run in fifty ended in another state."}, "notes": ["The hull is built from a list of measured and predicted phases of these elements, in the same method. Most of those were relaxed by a learned potential and then loosely by DFT, which in a few left the potential's cell as it was.", "The formation energy leaves out zero-point energy, which matters with so much hydrogen, and in our tests those of compounds rich in N–H bonds lay 0.06 to 0.19 eV per atom below their measured enthalpies.", "The cohesive energy is relative to free atoms, and not to free molecules.", "An organic compound can lie far above the hull and still keep, since its bonds change only over high barriers.", "The groups are judged by their atoms' distances, and leave out bonds to metals.", "A label such as C1 counts that element's sites, in the structure's order.", "The formation energy is relative to graphite, H₂ molecules, O₂ molecules, N₂ molecules and orthorhombic S₈.", "Our list of phases has no other structure of this formula, so none was compared.", "In a crystal of molecules, the gap in r²SCAN+rVV10 was typically 35 to 45% narrower than by G₀W₀ in our tests."], "structure": {"cell": {"a": 6.658, "b": 8.046, "c": 8.564, "alpha": 99.74, "beta": 109.26, "gamma": 98.39}, "sites": [["C", "2i", -0.0032, 0.0406, 0.2186], ["C", "2i", 0.0681, 0.2162, 0.2347], ["C", "2i", 0.1049, 0.9681, 0.3495], ["C", "2i", 0.2427, 0.3136, 0.3798], ["C", "2i", 0.2789, 0.0611, 0.4939], ["C", "2i", 0.3471, 0.2361, 0.5072], ["C", "2i", 0.416, 0.6856, 0.8659], ["H", "2i", 0.058, 0.4236, 0.1224], ["H", "2i", 0.1353, 0.038, 0.893], ["H", "2i", 0.2914, 0.4512, 0.3922], ["H", "2i", 0.3568, -0.0004, 0.5935], ["H", "2i", 0.3448, 0.5532, 0.7926], ["H", "2i", 0.3946, 0.7782, 0.7858], ["H", "2i", 0.4122, 0.2991, 0.058], ["H", "2i", 0.4801, 0.3118, 0.6202], ["O", "2i", 0.1225, 0.2986, 0.7942], ["O", "2i", 0.1358, 0.7174, 0.4443], ["O", "2i", 0.2903, 0.6033, 0.1093], ["O", "2i", 0.3639, 0.9109, 0.0975], ["N", "2i", 0.0229, 0.6995, 0.8937], ["N", "2i", 0.0345, 0.7833, 0.3324], ["S", "2i", 0.2833, 0.7321, 0.0097]], "relaxed_in": "r²SCAN+rVV10", "before_relaxation": {"source": "a measured one from the Crystallography Open Database", "space_group": "P-1", "cell": {"a": 6.959, "b": 8.207, "c": 8.759, "alpha": 96.93, "beta": 111.05, "gamma": 99.78}, "sites": [["C", "2i", 0.0029, 0.0475, 0.2208], ["C", "2i", 0.0674, 0.2198, 0.2373], ["C", "2i", 0.1099, 0.9749, 0.3503], ["C", "2i", 0.2328, 0.3137, 0.3807], ["C", "2i", 0.2761, 0.0638, 0.4932], ["C", "2i", 0.3369, 0.2366, 0.5067], ["C", "2i", 0.4046, 0.692, 0.8709], ["H", "2i", 0.039, 0.4067, 0.121], ["H", "2i", 0.102, 0.021, 0.878], ["H", "2i", 0.27, 0.438, 0.39], ["H", "2i", 0.338, 0.005, 0.575], ["H", "2i", 0.3531, 0.5769, 0.8118], ["H", "2i", 0.3768, 0.7659, 0.7926], ["H", "2i", 0.4458, 0.2869, 0.066], ["H", "2i", 0.447, 0.296, 0.6], ["O", "2i", 0.1103, 0.2867, 0.7883], ["O", "2i", 0.1464, 0.7257, 0.4437], ["O", "2i", 0.2887, 0.6001, 0.1053], ["O", "2i", 0.3525, 0.9004, 0.0896], ["N", "2i", 0.0254, 0.6945, 0.8905], ["N", "2i", 0.0437, 0.7912, 0.3337], ["S", "2i", 0.2766, 0.7281, 0.0063]]}}, "values": {"formation_energy_eV_per_atom": -0.252, "energy_above_hull_meV_per_atom": 376, "cohesive_energy_eV_per_atom": 4.65, "band_gap_eV": 2.28, "gap_is_direct": false, "least_direct_gap_eV": 2.33, "density_g_per_cm3": 1.72, "volume_Å3_per_atom": 9.47, "magnetic_order": "none", "covalent_groups_of_non_metals_per_formula_unit": {"C7H8N2O4S": 1}, "dimensions_of_bonding": 0, "is_polar": false, "nearest_neighbours_Å": {"H–N": 1.02, "C–H": 1.08, "O–N": 1.23, "C–C": 1.39, "O–S": 1.44}, "neighbours": {"C1, C4, C5 and C6": "1 H at 1.08 Å and 2 C at 1.39 to 1.40 Å (C–C–C 118 to 121°)", "C2 and C3": "2 C at 1.39 to 1.40 Å and 1 N at 1.40 to 1.46 Å", "C7": "3 H at 1.09 Å and 1 S at 1.76 Å", "H1": "1 N at 1.02 Å, facing 1 O at 2.00 Å (N–H···O 155°)", "H2, H3, H4, H5, H6, H7 and H8": "1 C at 1.08 to 1.09 Å", "O1 and O2": "1 N at 1.23 Å", "O3 and O4": "1 S at 1.44 to 1.45 Å", "N1": "1 H at 1.02 Å, 1 C at 1.40 Å and 1 S at 1.64 Å (C–N–S 126°)", "N2": "2 O at 1.23 Å (123° apart) and 1 C at 1.46 Å", "S": "2 O at 1.44 and 1.45 Å (118° apart), 1 N at 1.64 Å and 1 C at 1.76 Å"}, "lowest_mixture_of_other_formulas": [{"formula": "(NH4)2SO4", "space_group": "Pna2_1", "share_of_atoms": 0.682, "formation_energy_eV_per_atom": -0.92, "structure_is_from": "the Materials Project"}, {"formula": "C", "share_of_atoms": 0.318}], "energy_above_that_mixture_meV_per_atom": 376}, "measured": ["Measured at 299 K: a = 6.959 Å, b = 8.207 Å, c = 8.759 Å, α = 96.93°, β = 111.05° and γ = 99.78° (Acta Crystallographica E, 2007; COD 2213173). The relaxed volume is 7.6% smaller. In the measured cell, the relaxed fractional coordinates put every atom but H within 0.12 Å of its measured place, and every H within 0.26 Å. A measured place of H is often rough, above all where it was found with X-rays, which hardly see H and put it too near the atom that it is bonded to.", "Measured: volume 10.25 Å³/atom (299 K, diffraction)."], "notes_on_the_results": {"notes": ["DFT reaches this structure both by itself and after a learned potential has taken the relaxation's first steps. No distortion of lower symmetry was looked for, except any that an order of spins or orbitals brings, so the crystal may be unstable against one.", "Its volume ends 8% smaller than in the measured structure from which it began. The calculation leaves out thermal and zero-point expansion.", "The strongest bonds, judged by their lengths, form separate C₇H₈O₄N₂S groups, and the shortest contact between those is H–O at 2.00 Å. Between atoms other than H it is O–N at 2.96 Å.", "No moments survive from a start with parallel spins.", "The band gap is indirect, from a point near k = (0.33, −0.58, 0.12) to the zone-boundary point k = (0.5, 0, −0.5). The least direct gap lies at a point near k = (0.33, 0.03, 0.13). Here k is in the reciprocal axes of the conventional cell."]}, "run_times": {"relaxation_and_ground_state": ["The learned potential PET-MAD, first guess at the structure, which DFT may not use (44 atoms): 25 s on 4 vCPUs (AMD EPYC).", "r²SCAN+rVV10 single point, 2 runs (44 atoms, 24 k-points, spin-polarised): 12 s each on 16 vCPUs (AMD EPYC).", "r²SCAN+rVV10 relaxation, 4 runs (44 atoms): from 10 s (36 k-points, 2 steps) to 39 s (96 k-points, 2 steps) on 16 vCPUs, summing to 99 s.", "r²SCAN+rVV10 single point with band energies, 3 runs (44 atoms, 36 k-points): from 9 s (bands at 15 k-points) to 22 s (bands at 118 k-points) on 16 vCPUs (AMD EPYC), summing to 49 s.", "Together these used 48 vCPU-minutes."]}}